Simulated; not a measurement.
{"film": "amorphous In–Ga–Zn oxide (In:Ga:Zn = 1:1:4)", "defect": "one H in an oxygen vacancy", "method": "Plane-wave PAW DFT in VASP 6.6.1, with the potentials In_d, Ga_d_GW, Zn, O and H, at 450 eV, in a periodic amorphous cell of about 72 metal atoms, made self-consistent at the one k-point (¼, ¼, ¼). Each run begins with a rough one in PBEsol, which in a charged cell gives a BRMIX warning, as it starts from neutral atoms. Every run is a single point at a structure that r²SCAN relaxed in our DFT code, in a cell that a learned potential had quenched. A defect's structure is a minimum from a search about one site. It needn't be the lowest there, nor its charge the stable one. The cell has one defect for about 100 O, and a uniform background cancels any charge. Its O are matched to the perfect film's by the least movement, which also names any vacant site, and a distance from the defect is from the nearest of that site and its H. r²SCAN and LAK are meta-GGAs, and HSE06 is a screened hybrid. A quadrupole coupling, as NMR sees it, is C_Q = eQV_zz/h, where V_zz is the largest principal value in size of the electric field gradient at the nucleus, with the atoms at rest and no spin. η is that tensor's asymmetry, from 0 to 1, and near 1 the sign of C_Q means little. Q is 2.85783 for ²H, −25.58 for ¹⁷O, 772 for ¹¹⁵In, 107 for ⁷¹Ga and 122 for ⁶⁷Zn, in mb (Pyykkö, Mol. Phys. 116, 1328, 2018), the last good to 8%. The cores are frozen, so their polarisation is left out. The atoms described are any H, any hydroxyl's O, the nearest metal to any H on metal and, where electrons are trapped, the nearby metal or pair of metals whose spheres gain most s electrons in r²SCAN. Beside an H, those must also match the metals that hold the electrons in our DFT code. If that leaves no O or no metal, the most changed one is added, which is that within 4 Å whose 1s level the defect moves most, up or down. In, Ga and Zn count as bonded to O within 2.65, 2.35 and 2.5 Å, and to H within 2.45, 2.2 and 2.25, and H to O within 1.3.", "film's_making": "The film is modelled by 6 cubic, periodic and stoichiometric cells of 156 atoms, with no surface and no hydrogen of their own. A learned potential cooled each from a melt, at 10 K/ps from 1,900 to 700 K, at no pressure. 2 more of this film's cells were dropped for beginning to crystallise. r²SCAN relaxed the cells to zero pressure, though a cube keeps a shear stress of about 1 GPa, and aged them: it put a vacancy (neutral, and +2) or a proton at each O, or a hydride beside each metal atom, relaxed, undid that and relaxed again, and kept any form that was over 0.04 eV lower with no O–O or metal–metal bond. A wider search can still find lower ones. A sputtered or ALD film isn't made so, and its structure may differ.", "known_errors": "Against PySCF's r²SCAN with all electrons in 11 small molecules, the gradients at In, Ga and Zn were on average 10 to 12% too small with the usual potentials, and 2 to 4% with semicore ones, which free the next s and p shells. With either they were about 4% too small at O, and 3% too large at H. In four cells of amorphous InGaZnO₄, semicore potentials raised In's by 10%, Ga's by 9% and Zn's by 4%. No value here is corrected for that. In five defects' cells with the usual potentials, a cutoff of 600 eV or four k-points moved an element's in r²SCAN by under 1% on average. No larger cell was tried, and no second code has repeated a film.", "lab_check": "Against seven measured couplings of Zn, Ga and O in crystalline oxides and hydroxides, r²SCAN's median miss was 20%, which misses our bar of 15%, LAK's 20% and HSE06's 18%. r²SCAN's were 20 to 26% too small at three Ga, 43% at the one Zn, and up to 17% too large at three O. With semicore potentials, which we tried afterwards, its median miss was 18%. We found none at In or H, or in a film.", "series": "Quadrupole couplings: single H atoms in oxygen vacancies in amorphous In–Ga–Zn oxide (In:Ga:Zn = 1:1:4)", "cell": {"name": "cell 6, site 108", "atoms_with_no_defect": "In12 Ga12 Zn48 O84", "side_Å": 12.51, "film's_density_g/cm³": 5.7}, "charge": "−1", "hydrogen_is": "H on metal", "metals_about_the_vacant_site_in_the_perfect_film": "InZn2", "atoms_within_4_Å_of_the_defect_or_described_below,_by_their_numbers_in_this_cell,_xyz_in_Å": "the vacant site: 0.16 -0.94 -1.46; H 155: 0.00 0.00 0.00; Zn 70: -1.21 -1.04 -0.71; Zn 45: 0.71 -2.63 -1.67; In 9: -0.06 -0.51 -3.21; In 1: 1.41 -0.69 1.04; Zn 43: -0.77 2.06 0.86; Zn 29: 1.26 1.67 -1.39; O 135: -0.27 -2.04 1.51; O 76: 2.49 0.82 -0.07; O 91: -0.44 2.43 -0.99; O 82: -2.57 0.35 -0.76; O 101: 1.93 0.60 -2.94; O 93: -0.93 0.97 2.46; O 111: 2.38 -2.33 -0.41; O 79: -2.29 -2.66 -0.53; O 151: 2.09 -2.87 -3.03; Zn 41: -1.06 -0.89 2.91; Zn 27: -1.97 1.80 -1.98; O 127: -1.65 0.79 -3.64; O 138: 1.86 0.50 2.84; O 116: -0.04 -4.45 -1.58; O 74: 1.06 3.06 1.40; O 85: 0.40 -1.23 -5.06; Zn 64: 3.68 0.42 -1.60; Ga 16: 3.51 -2.67 -1.92; Zn 68: -2.00 -4.23 -1.68; In 4: 2.94 1.99 1.74; O 128: 2.47 -2.04 2.33", "about_this_form": ["A wider search in r²SCAN has since found a lower form at this site and charge.", "Its H is bonded as at charge +1, and metals nearby trap the two further electrons. Except in Ga-rich films with no In, such forms nearly always lie over their site's form at +1 in HSE06, even with the Fermi level at the conduction edge."], "nuclei": [{"nucleus": "²H of atom 155", "is": "an H on metal", "neighbours_(and_how_many_O_each_metal_has)": "Zn at 1.75 Å (2 O), In at 1.88 Å (5 O); nearest O at 2.55 and 2.62 Å", "C_Q_MHz": {"r²SCAN": 0.044, "LAK": 0.045, "HSE06": 0.046}, "η": {"r²SCAN": 0.58, "LAK": 0.58, "HSE06": 0.57}}, {"nucleus": "¹⁷O of atom 135", "is": "the most changed O within 4 Å", "neighbours_(and_how_many_O_each_metal_has)": "Zn at 1.99 Å (4 O), In at 2.14 Å (6 O), In at 2.21 Å (5 O), In at 2.44 Å (6 O)", "from_the_defect_Å": 2.55, "in_the_perfect_film": "Zn at 2.00 Å (4 O), In at 2.09 Å (5 O), Zn at 2.09 Å (4 O), In at 2.37 Å (6 O)", "moved_from_there_Å": 0.4, "in_the_perfect_film_in_r²SCAN": {"C_Q_MHz": 2.77, "η": 0.47}, "C_Q_MHz": {"r²SCAN": 1.43, "LAK": 1.3, "HSE06": 1.58}, "η": {"r²SCAN": 0.42, "LAK": 0.46, "HSE06": 0.41}}, {"nucleus": "⁶⁷Zn of atom 70", "is": "the nearest metal to an H on metal", "neighbours": "O at 1.94 and 1.95 Å; H at 1.75 Å; nearest metal Zn at 2.67 Å", "from_the_defect_Å": 1.56, "in_the_perfect_film": "O at 1.91, 1.92, 1.95 and 2.09 Å; nearest metal Zn at 3.00 Å", "moved_from_there_Å": 0.42, "in_the_perfect_film_in_r²SCAN": {"C_Q_MHz": 22.8, "η": 0.21}, "C_Q_MHz": {"r²SCAN": 24.3, "LAK": 24.7, "HSE06": 24.6}, "η": {"r²SCAN": 0.43, "LAK": 0.42, "HSE06": 0.41}}, {"nucleus": "¹¹⁵In of atom 9", "is": "a metal with a share of the trapped electrons", "neighbours": "O at 2.04, 2.10 and 2.30 Å; nearest metal Zn at 2.73 Å", "from_the_defect_Å": 1.82, "in_the_perfect_film": "O at 2.01, 2.05, 2.07 and 2.17 Å; nearest metal Zn at 2.96 Å", "moved_from_there_Å": 0.43, "s_electrons_gained_in_r²SCAN": 0.12, "in_the_perfect_film_in_r²SCAN": {"C_Q_MHz": 280, "η": 0.42}, "C_Q_MHz": {"r²SCAN": 313, "LAK": 315, "HSE06": 333}, "η": {"r²SCAN": 0.79, "LAK": 0.85, "HSE06": 0.81}}], "other_atoms_within_4_Å": {"columns": "the atom (and its neighbours), its distance from the defect in Å, C_Q in MHz in the perfect film in r²SCAN, the same here in r²SCAN, LAK and HSE06, and η here in r²SCAN", "rows": ["Zn 45 (3 O, was 4 O) 1.79 20.8 15.3 15.9 15.9 0.32", "In 1 (5 O and 1 H, was 5 O) 1.88 -276 246 244 258 0.66", "Zn 43 (4 O) 2.36 -30.1 -31.0 -31.5 -32.3 0.68", "Zn 29 (4 O) 2.51 -18.6 -18.4 -18.8 -19.4 0.33", "O 76 (In2Zn2) 2.62 -2.42 -2.21 -2.09 -2.32 0.82", "O 91 (Zn4) 2.66 2.01 1.97 1.94 1.98 0.22", "O 82 (GaZn2) 2.70 4.74 4.95 4.61 5.13 0.54", "O 101 (InGaZn2) 2.78 3.64 3.10 2.96 3.22 0.73", "O 93 (Zn4) 2.80 -3.03 -3.22 -3.09 -3.28 0.28", "O 111 (InGa2Zn) 2.83 2.49 3.60 3.34 3.81 0.40", "O 79 (InZn3) 3.13 -1.90 -1.62 -1.55 -1.63 0.13", "O 151 (GaZn2) 3.15 4.39 4.05 3.76 4.24 0.45", "Zn 41 (4 O) 3.23 -21.7 19.7 20.1 -20.5 0.99", "Zn 27 (4 O) 3.32 11.6 12.5 12.7 12.7 0.52", "O 127 (InZn2) 3.32 -4.74 -3.81 -3.51 -4.01 0.91", "O 138 (In2Zn2) 3.43 -3.27 -2.95 -2.85 -3.04 0.65", "O 116 (Zn4) 3.51 1.17 0.93 0.88 0.95 0.64", "O 74 (InZn3) 3.53 -2.39 -2.22 -2.13 -2.38 0.92", "O 85 (InGaZn) 3.62 5.06 4.52 4.14 4.76 0.95", "Zn 64 (4 O) 3.79 21.6 24.8 25.4 25.4 0.54", "Ga 16 (4 O) 3.80 14.6 15.3 15.5 16.0 0.70", "Zn 68 (4 O) 3.94 12.6 -12.0 -12.2 -12.4 0.93", "In 4 (6 O) 3.96 192 169 168 178 0.55", "O 128 (In2GaZn) 3.96 -2.24 -2.33 -2.24 -2.36 0.67"]}, "run_times": ["r²SCAN ground state, with core levels and field gradients, in VASP, 2 runs (156 atoms): 546 to 728 s each on 16 vCPUs (Intel Xeon).", "LAK ground state, with core levels and field gradients, in VASP (156 atoms): 703 s on 16 vCPUs (Intel Xeon).", "HSE06 ground state, with core levels and field gradients, in VASP (156 atoms): 2,543 s on 16 vCPUs (AMD EPYC)."]}